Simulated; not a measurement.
{"formula": "BaV2O6", "space_group": "P2_1/c", "property": "spin–orbit splittings at the band edges", "method": {"name": "r²SCAN with spin–orbit coupling", "program": "dft", "known_error": "In our tests on 11 semiconductors with no atom heavier than tellurium, r²SCAN's split-off energies were typically 5% under the measured ones (in Carrier and Wei, arXiv:cond-mat/0403409), while its gaps are usually too narrow, and its spin splittings have had only one test against measurement (Sakano et al., arXiv:1205.3005)."}, "notes": ["The bands, and so the gap, were made self-consistent with spin–orbit coupling, with no atom moved.", "The crystal has an inversion, which with time reversal keeps every level twofold, so no band's spins are split.", "The remaining notes are on the crystal's structure and ground state.", "In our tests on thirteen oxides of pentavalent V, the gap in r²SCAN was from 13% narrower than the measured one to 30% wider, and more often wider."], "structure": {"cell": {"a": 4.563, "b": 5.302, "c": 9.934, "beta": 93.85}, "sites": [["Ba", "2a", 0, 0, 0], ["V", "4e", 0.4071, 0.029, 0.3559], ["O", "4e", 0.0488, 0.0395, 0.3491], ["O", "4e", 0.4886, 0.6551, 0.716], ["O", "4e", 0.4976, 0.7182, 0.9766]], "relaxed_in": "r²SCAN", "starting_structure": "a guess, made by putting other elements into another crystal's structure, and relaxing or resizing it with learned potentials"}, "values": {"r²SCAN_gap_without_the_coupling_eV": 2.55, "r²SCAN_gap_with_the_coupling_eV": 2.55, "valence_top_at": "Γ", "conduction_bottom_at": "Γ", "valence_spin_splitting_meV": 0, "valence_spin_splitting_coefficient_α_eV_Å": 0, "conduction_spin_splitting_meV": 0, "conduction_spin_splitting_coefficient_α_eV_Å": 0}, "ground_state": {"method": "r²SCAN", "program": "dft", "energy_above_hull_meV_per_atom": 26, "magnetic_order": "none"}, "notes_on_the_results": {"notes": ["Without the coupling, neither edge is a threefold level that lies clear of the other bands, so no split-off energy is given.", "The remaining notes are on the crystal's structure and ground state.", "The crystal lies 26 meV per atom above another structure of this formula, one from the Materials Project in space group C222."]}, "run_times": {"this_property": ["r²SCAN+SOC single point with band energies (18 atoms, 40 k-points, with a search for the band edges over many further k-points): 10 s on 16 vCPUs (AMD EPYC)."]}}